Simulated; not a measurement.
{"formula": "RbSbS2", "space_group": "P-1", "property": "Seebeck coefficient against doping and temperature", "of": {"carriers": "electrons"}, "method": {"name": "Boltzmann equation at a constant relaxation time, on HSE06's bands with spin–orbit coupling, as our own script fitted them to its levels and r²SCAN's", "program": "The DFT code and BoltzTraP2 26.3.1", "known_error": "In our only tests with gaps over 1 eV in r²SCAN, on three oxides and TiCoSb, whose gaps reach 2.2 eV, it fell short of all 14 measured coefficients, typically by a third. Our checks add no k-points between the lines that a note describes, so a value can occasionally be off by several times what they show, above all where many bands cross near an edge, as in a supercell."}, "notes": ["Each mass is that of one parabolic band with as many electrons and the same conductivity or Seebeck coefficient.", "The values without an axis are for grains of all orientations side by side. In so low a symmetry the axes are the conductivity's principal ones, which are found anew at each doping and temperature.", "While one sign of carrier conducts, the coefficient depends on how the relaxation time changes with energy, and not on its length. The second set of values has scattering in proportion to the density of states, which in doped crystals missed measurements by more, nearly always falling short, and sometimes had the wrong sign.", "The highest power factor is sought among the dopings of 10¹⁷ to 10²¹ per cm³ that give the coefficient the carriers' own sign, and leave the Fermi level within 0.5 eV of the gap.", "Doping only moves the Fermi level in the static crystal's bands, which is crude at 10²¹ per cm³. Phonon drag and polarons are left out, and whether the crystal can be so doped or so heated isn't calculated.", "The remaining notes are on the crystal's structure and ground state.", "A measured crystal that otherwise matches it is reported with a distortion to a lower symmetry, which the calculated one lacks.", "The gap in r²SCAN+rVV10 is typically 20 to 30% too narrow, by our tests."], "caution": "The crystal's structure or ground state is in some doubt; see the notes after the results.", "values": {"net_doping_per_cm3": [1e+18, 1e+19, 1e+20, 1e+21], "seebeck_coefficient_microvolt_per_K": {"300 K": [-634, -436, -242, -75], "600 K": [-707, -509, -311, -120], "900 K": [-740, -542, -343, -145]}, "seebeck_coefficient_with_scattering_by_density_of_states_microvolt_per_K": {"300 K": [-592, -395, -210, -68], "600 K": [-691, -493, -298, -120], "900 K": [-736, -538, -341, -150]}, "seebeck_coefficient_by_axis_microvolt_per_K": {"best conducting": {"300 K": [-626, -428, -234, -75], "600 K": [-704, -506, -309, -121], "900 K": [-739, -541, -343, -146]}, "second": {"300 K": [-673, -475, -276, -73], "600 K": [-719, -520, -321, -120], "900 K": [-746, -547, -348, -148]}, "third": {"300 K": [-657, -459, -264, -77], "600 K": [-714, -516, -317, -113], "900 K": [-736, -538, -339, -132]}}, "conductivity_over_relaxation_time_1e18_per_ohm_m_s": {"300 K": [0.031, 0.31, 3.0, 27], "600 K": [0.028, 0.28, 2.8, 26], "900 K": [0.026, 0.26, 2.6, 24]}, "conductivity_over_relaxation_time_by_axis_1e18_per_ohm_m_s": {"best conducting": {"300 K": [0.073, 0.73, 7.0, 57], "600 K": [0.062, 0.62, 6.1, 57], "900 K": [0.058, 0.58, 5.7, 54]}, "second": {"300 K": [0.011, 0.11, 1.2, 13], "600 K": [0.012, 0.12, 1.2, 12], "900 K": [0.012, 0.12, 1.2, 11]}, "third": {"300 K": [0.0092, 0.092, 0.93, 9.7], "600 K": [0.0093, 0.093, 0.93, 8.9], "900 K": [0.0087, 0.087, 0.87, 8.1]}}, "fermi_level_above_the_conduction_band_bottom_eV": {"300 K": [-0.13, -0.07, 0.0, 0.11], "600 K": [-0.31, -0.19, -0.07, 0.1], "900 K": [-0.5, -0.33, -0.14, 0.08]}, "conductivity_mass_in_electron_masses": {"300 K": [0.9, 0.9, 0.93, 1.1], "600 K": [1.0, 1.0, 1.0, 1.1], "900 K": [1.1, 1.1, 1.1, 1.1]}, "seebeck_mass_in_electron_masses": {"300 K": [3.0, 3.0, 3.0, 2.6], "600 K": [2.6, 2.6, 2.6, 2.3], "900 K": [2.2, 2.2, 2.2, 1.9]}, "highest_power_factor_over_relaxation_time_1e10_W_per_m_K2_s": {"300 K": 21, "600 K": 42, "900 K": 54}, "doping_at_that_power_factor_per_cm3": {"300 K": 3e+20, "600 K": 5e+20, "900 K": 7e+20}, "seebeck_coefficient_at_that_power_factor_microvolt_per_K": {"300 K": -161, "600 K": -170, "900 K": -181}, "gap_of_these_bands_eV": 2.66}, "structure": {"cell": {"a": 6.449, "b": 6.466, "c": 12.098, "alpha": 101.12, "beta": 99.45, "gamma": 103.98}, "sites": [["Rb", "2i", 0.1703, 0.436, 0.3467], ["Rb", "2i", 0.2116, 0.8905, 0.078], ["Sb", "2i", 0.2848, 0.9875, 0.5871], ["Sb", "2i", 0.3054, 0.4164, 0.8462], ["S", "2i", 0.2614, 0.0236, 0.8179], ["S", "2i", 0.2918, 0.3752, 0.6239], ["S", "2i", 0.3053, 0.4224, 0.0921], ["S", "2i", 0.328, 0.983, 0.3666]], "relaxed_in": "r²SCAN+rVV10", "starting_structure": "a measured one from the Crystallography Open Database"}, "ground_state": {"method": "r²SCAN+rVV10", "program": "dft", "energy_above_hull_meV_per_atom": 0, "magnetic_order": "none"}, "notes_on_the_results": {"notes": ["The bands are r²SCAN's, corrected by a fit to HSE06's own levels at 37 k-points. Near the edges the fit misses a point that is left out of it by about 4 meV, on average.", "The bands have a gap of 2.66 eV, against a gap of 2.16 eV in r²SCAN with spin–orbit coupling.", "Within 0.3 eV of their bottom, the conduction bands have minima at a point near k = (0.18, −0.48, 0.14) (2 valleys), at the zone-boundary point k = (0.5, 0, 0) (one valley, 0.03 eV higher), at the zone-boundary point k = (0.5, −0.5, 0) (one valley, 0.11 eV higher) and at the zone-boundary point k = (0.5, −0.5, 0.5) (one valley, 0.27 eV higher). Here k is in the reciprocal axes of the conventional cell. Valleys with a barrier of under 15 meV between them count as one. Where two bands cross, the interpolation can make the crossing look like a valley.", "The sums count the calculated bands' states within 1.2 eV of the band edges, with BoltzTraP2's limit on the Fermi function's argument (fd._FD_XMAX) set to 60. For the second set, our script finds the mean squared velocity at each energy in bins of 0.005 meV, on up to eight randomly shifted k-meshes.", "BoltzTraP2 interpolated the bands from 2,356 k-points that symmetry leaves distinct, and misses further points near the edges by about 1 meV. The crystal's lattice planes lie up to 11.6 Å apart, so each k-point near a band edge was put on a line of 16 across the zone, at right angles to those planes. As a check, the sums were repeated with lines of half as many, and with a Fourier series that is smoother from one line to the next, each time with other random shifts. That changes the given tables of Seebeck coefficients and conductivities by 2% or less, with a coefficient's size taken as at least 86 μV/K and at most 500.", "The remaining notes are on the crystal's structure and ground state.", "The crystal's relaxation began in space group P1 with 16 atoms in the primitive cell, and ended within 0.03 Å of the higher symmetry of space group P-1.", "Only estimates put some other structures of this formula higher, so one may still be lower. They rest partly on a stored DFT result in the DFT code's r²SCAN, shifted by a fit to the scale of the DFT code's r²SCAN+rVV10, and partly on a structure that a learned potential relaxed, and DFT didn't."]}, "run_times": {"this_property": ["r²SCAN single point (16 atoms, 24 k-points): 19 s on 4 vCPUs (AMD EPYC).", "r²SCAN single point (16 atoms, 100 k-points): 20 s on 16 vCPUs (AMD EPYC).", "r²SCAN single point with band energies, 3 runs (16 atoms, 24 k-points): from 9 s (bands at 15 k-points) to 21 s (bands at 109 k-points) on 16 vCPUs (AMD EPYC), summing to 49 s.", "r²SCAN+SOC single point with band energies, 10 runs (16 atoms, 24 k-points): from 44 s (bands at 51 k-points) to 3.1 min (bands at 87 k-points) on 16 vCPUs, summing to 20 min.", "Gaussian-process model of a hybrid's correction to the bands, 3 runs: 5 s each on 4 vCPUs, summing to 15 s.", "HSE06+SOC single point with band energies, 3 runs (16 atoms, 12 k-points, light settings): from 3.1 min (bands at 9 k-points) to 3.9 min (bands at 12 k-points) on 32 vCPUs (Intel Xeon), summing to 10 min.", "r²SCAN+SOC single point with band energies, 18 runs (16 atoms, 24 k-points): from 2.0 min (bands at 100 k-points) to 6.7 min (bands at 99 k-points) on 16 vCPUs (Intel Xeon), summing to 57 min.", "BoltzTraP2, band interpolation and Boltzmann transport, 3 runs (16 atoms, 15 bands): from 31 s (1,180 irreducible k-points) to 69 s (2,356 irreducible k-points) on 4 vCPUs (Intel Xeon), summing to 2.8 min.", "BoltzTraP2, band interpolation and search for valleys (16 atoms, 15 bands, 572 irreducible k-points): 5 s on 4 vCPUs (Intel Xeon).", "Together these used 27 vCPU-hours."]}}